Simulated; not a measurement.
{"formula": "Hf4CuSi4", "space_group": "C2/m", "property": "orbital make-up of the electronic states", "method": {"name": "r²SCAN, with Löwdin's projections of the states", "program": "our DFT code", "known_error": "In our tests on 61 crystals, our DFT code and VASP agreed within 0.05 eV on a centre and 1 point on a share nine times in ten, but another choice of orbitals often changes a share by 10 to 60% of itself, and typically moves a centre by 0.1 eV, or by 0.3 for an early metal's d and 0.7 for a metal's p."}, "notes": ["Our DFT code projects the states on free atoms' orbitals, made orthogonal by Löwdin's method, and our own script averages over energy, so counts and shares are approximate.", "A shell's centre is the mean energy of the middle 80% of its filled states, over all its element's atoms, and its marks are the means around their 10% and 90% points. Its count includes its share of the bonds, so a formally empty shell has one too.", "Energies are from the Fermi level, and states are counted down to −12 eV, or −17 for Hf 5d and Si 3p. A shell may have gaps between its marks, so its centre is a mean and needn't be a level. Weight in a distant band can pull a mark far out, and the centre too.", "Densities of states are of both spins, and are converged to about 5%, except beside narrow peaks and in dips. Those at the Fermi level are averaged over about 0.1 eV, so beside a steep edge they take in its tail.", "The rest of the states lies in shells that aren't named, such as most elements' outer s, or in no orbital, as between the atoms. Most metals' empty p shells aren't projected on, so their neighbours' counts and shares take in part of that weight.", "These states are calculated without spin–orbit coupling, which would split Hf 5d."], "values": {"filled_shells": {"Hf 5d": {"electrons_per_atom": 3.3, "centre_eV": -2.47, "lower_mark_eV": -7.0, "upper_mark_eV": -0.5}, "Cu 3d": {"electrons_per_atom": 9.6, "centre_eV": -3.96, "lower_mark_eV": -5.0, "upper_mark_eV": -2.5}, "Si 3p": {"electrons_per_atom": 3.0, "centre_eV": -3.97, "lower_mark_eV": -7.8, "upper_mark_eV": -1.6}}, "states_at_the_fermi_level_per_eV_per_atom": 0.32, "mean_states_per_eV_per_atom_in_ranges_from_the_fermi_level": {"−1.5 to 0 eV": 0.51, "−0.3 to 0 eV": 0.41, "0 to 0.3 eV": 0.28, "0 to 1.5 eV": 0.31}, "shares_at_the_fermi_level_percent": {"Hf 5d": 75, "Si 3p": 14, "Cu 3d": 4, "the rest": 7}, "states_at_the_fermi_level_per_eV_per_atom_of_its_element": {"Hf 5d": 0.54, "Cu 3d": 0.13, "Si 3p": 0.099}}, "structure": {"cell": {"a": 9.682, "b": 3.735, "c": 8.621, "beta": 109.67}, "sites": [["Hf", "4i", 0.1083, 0, 0.3799], ["Hf", "4i", 0.2456, 0, 0.8422], ["Cu", "2a", 0, 0, 0], ["Si", "4i", 0.3859, 0, 0.3865], ["Si", "4i", 0.4627, 0, 0.1487]], "relaxed_in": "r²SCAN", "starting_structure": "a measured one from the Crystallography Open Database"}, "ground_state": {"method": "r²SCAN", "program": "our DFT code", "energy_above_hull_meV_per_atom": 0, "magnetic_order": "none"}, "notes_on_the_results": {"notes": ["Within 1.5 eV of the Fermi level the density of states, per eV and atom and averaged over about 0.1 eV, is highest (0.74) at −1.45 eV. Within 1.5 eV of the Fermi level it is lowest (0.12) at +0.50 eV."]}, "run_times": {"this_property": ["Our DFT code, r²SCAN single point with density of states (9 atoms, 11×11×11 k-mesh, 20×20×20 k-mesh for the density of states): 2.5 min on 16 vCPUs (AMD EPYC)."]}}